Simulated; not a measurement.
{"formula": "Ca2ZnBiSb", "space_group": "Cmc2_1", "property": "infrared spectrum", "method": {"name": "r²SCAN+rVV10, from the harmonic vibrations at Γ and the Born charges, with the response to a field in r²SCAN", "program": "dft", "known_error": "In our tests of r²SCAN on 200 measured infrared and Raman lines of 41 crystals, half of the frequencies were within 1.6% and nine in ten within 7%, soft ones worst, but no intensity was compared with a measurement."}, "notes": ["By symmetry, the optical modes are 5A2, seen in Raman spectra alone; and 9A1 + 4B1 + 9B2, seen in both Raman and infrared spectra.", "Only a few kinds of bond are examined in naming a mode's motion, so it may also stretch others.", "The lines are at their harmonic, transverse frequencies. Stability away from Γ wasn't calculated. Intensities are areas, averaged over directions and for a mole of the formula as it's written. A relative one has the largest as 100, and is null where symmetry forbids the line. Brackets give the direction of the field that is absorbed. Only the main shares of the kinetic energy are given.", "The remaining notes are on the crystal's structure and ground state.", "Without spin–orbit coupling, the gap in r²SCAN+rVV10 of a compound of Pb, Bi or Po can be far wider than the real one, as it is in PbTe and Bi₂Te₃.", "With spin–orbit coupling a gap in r²SCAN+rVV10 is usually too narrow, so it needn't be nearer the real one than the gap without."], "caution": "Some of these results are doubtful; see the notes after them.", "values": {"infrared_active_lines": 22, "strongest_line_cm-1": 163, "its_intensity_km_per_mol": 304, "total_intensity_km_per_mol": 1340, "highest_polar_longitudinal_frequency_cm-1": 245, "lines": [{"frequency_cm-1": 48, "symmetry": "B2 (∥ b)", "relative_intensity": 0, "raman_active": true, "kinetic_energy": "Bi 89%"}, {"frequency_cm-1": 55, "symmetry": "A1 (∥ c)", "relative_intensity": 0, "raman_active": true, "kinetic_energy": "Bi 38%, Zn 36%, Sb 18%"}, {"frequency_cm-1": 56, "symmetry": "A2", "relative_intensity": null, "raman_active": true, "kinetic_energy": "Bi 76%, Zn 17%"}, {"frequency_cm-1": 61, "symmetry": "A1 (∥ c)", "relative_intensity": 16, "raman_active": true, "kinetic_energy": "Bi 51%, Ca 32%"}, {"frequency_cm-1": 68, "symmetry": "A1 (∥ c)", "relative_intensity": 22, "raman_active": true, "kinetic_energy": "Ca 63%"}, {"frequency_cm-1": 83, "symmetry": "B2 (∥ b)", "relative_intensity": 0, "raman_active": true, "kinetic_energy": "Zn 46%, Ca 23%, Sb 23%"}, {"frequency_cm-1": 84, "symmetry": "B1 (∥ a)", "relative_intensity": 0, "raman_active": true, "kinetic_energy": "Sb 48%, Bi 38%"}, {"frequency_cm-1": 98, "symmetry": "B2 (∥ b)", "relative_intensity": 0, "raman_active": true, "kinetic_energy": "Ca 66%, Zn 25%"}, {"frequency_cm-1": 100, "symmetry": "A1 (∥ c)", "relative_intensity": 0, "raman_active": true, "kinetic_energy": "Sb 42%, Bi 30%, Zn 20%"}, {"frequency_cm-1": 105, "symmetry": "A2", "relative_intensity": null, "raman_active": true, "kinetic_energy": "Sb 72%, Ca 22%"}, {"frequency_cm-1": 107, "symmetry": "B2 (∥ b)", "relative_intensity": 0, "raman_active": true, "kinetic_energy": "Sb 53%, Bi 35%"}, {"frequency_cm-1": 120, "symmetry": "A1 (∥ c)", "relative_intensity": 7, "raman_active": true, "kinetic_energy": "Sb 53%, Zn 32%", "motion": "stretches Zn–Sb"}, {"frequency_cm-1": 132, "symmetry": "A1 (∥ c)", "relative_intensity": 34, "raman_active": true, "kinetic_energy": "Zn 47%, Ca 40%"}, {"frequency_cm-1": 132, "symmetry": "B1 (∥ a)", "relative_intensity": 0, "raman_active": true, "kinetic_energy": "Ca 57%, Zn 41%", "motion": "stretches Zn–Bi"}, {"frequency_cm-1": 134, "symmetry": "B2 (∥ b)", "relative_intensity": 5, "raman_active": true, "kinetic_energy": "Sb 56%, Zn 36%"}, {"frequency_cm-1": 144, "symmetry": "A2", "relative_intensity": null, "raman_active": true, "kinetic_energy": "Zn 54%, Ca 24%", "motion": "stretches Zn–Bi"}, {"frequency_cm-1": 155, "symmetry": "B2 (∥ b)", "relative_intensity": 76, "raman_active": true, "kinetic_energy": "Zn 50%, Sb 26%, Ca 16%", "motion": "stretches Zn–Sb"}, {"frequency_cm-1": 159, "symmetry": "A2", "relative_intensity": null, "raman_active": true, "kinetic_energy": "Ca 68%"}, {"frequency_cm-1": 161, "symmetry": "B2 (∥ b)", "relative_intensity": 73, "raman_active": true, "kinetic_energy": "Ca 65%, Zn 21%"}, {"frequency_cm-1": 163, "symmetry": "B1 (∥ a)", "relative_intensity": 100, "raman_active": true, "kinetic_energy": "Ca 40%, Zn 37%, Bi 16%", "motion": "stretches Zn–Bi"}, {"frequency_cm-1": 170, "symmetry": "A1 (∥ c)", "relative_intensity": 14, "raman_active": true, "kinetic_energy": "Ca 72%"}, {"frequency_cm-1": 178, "symmetry": "A1 (∥ c)", "relative_intensity": 3, "raman_active": true, "kinetic_energy": "Ca 71%, Zn 24%"}, {"frequency_cm-1": 183, "symmetry": "A2", "relative_intensity": null, "raman_active": true, "kinetic_energy": "Ca 80%, Zn 17%"}, {"frequency_cm-1": 188, "symmetry": "A1 (∥ c)", "relative_intensity": 22, "raman_active": true, "kinetic_energy": "Ca 77%, Sb 16%"}, {"frequency_cm-1": 199, "symmetry": "B2 (∥ b)", "relative_intensity": 5, "raman_active": true, "kinetic_energy": "Ca 99%"}, {"frequency_cm-1": 204, "symmetry": "B1 (∥ a)", "relative_intensity": 59, "raman_active": true, "kinetic_energy": "Ca 75%, Sb 20%"}, {"frequency_cm-1": 245, "symmetry": "B2 (∥ b)", "relative_intensity": 2, "raman_active": true, "kinetic_energy": "Ca 96%"}]}, "structure": {"cell": {"a": 4.579, "b": 17.199, "c": 7.186}, "sites": [["Ca", "4a", 0, 0.0167, 0], ["Ca", "4a", 0, 0.1993, 0.2861], ["Zn", "4a", 0, 0.4101, 0.16], ["Bi", "4a", 0, 0.1705, 0.7607], ["Sb", "4a", 0, 0.4324, 0.779]], "relaxed_in": "r²SCAN+rVV10", "starting_structure": "a calculated one from the Open Quantum Materials Database"}, "ground_state": {"method": "r²SCAN+rVV10", "program": "dft", "energy_above_hull_meV_per_atom": 0, "magnetic_order": "none"}, "notes_on_the_results": {"notes": ["The Born charges, as means over directions and each element's atoms, are 2.30 for Ca, 1.67 for Zn, −3.02 for Bi and −3.25 for Sb. A line's dipole needn't follow from the mean Born charges, since their principal values run from 1.44 to 3.46 for Ca and from 1.40 to 2.08 for Zn.", "Spin–orbit coupling closes the gap in r²SCAN+rVV10, so these values, which leave it out, may be far off."]}, "run_times": {"this_property": ["r²SCAN+rVV10 finite-difference Γ-point phonons with their ground state (10 atoms, 160 k-points): 2.5 min on 16 vCPUs (AMD EPYC).", "r²SCAN DFPT permittivity and Born charges with their ground state (10 atoms, 160 k-points, further k-points of its own for the field's response): 1.8 min on 16 vCPUs (AMD EPYC).", "Together these used 68 vCPU-minutes."]}}